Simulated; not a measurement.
{"film": "amorphous In–Ga–Zn oxide (In:Ga:Zn = 1:3:2)", "defect": "one added F", "series": "Added F atoms in amorphous In–Ga–Zn oxide (In:Ga:Zn = 1:3:2), from site to site", "method": "Plane-wave PAW DFT in our DFT code, at the one k-point (¼, ¼, ¼) and at the film's own fixed lattice. r²SCAN found the structures, with the middle of a smooth cutoff at 330 eV in the searches and then at 540 eV. HSE06, DD-PBE0 and HISS are single points at those structures, at 510 eV. DD-PBE0 has 1/ε∞ = 0.294 of exact exchange, by the film's calculated ε∞, and HISS is a double range-separated hybrid. An even number of electrons was relaxed without spin, and then tested for a lower magnetic state in r²SCAN, but not in the hybrids. \"HSE06, relaxed\" is no single point, but has each structure converged again in HSE06. At each charge DFT relaxed starting structures about the site. Where a first round of those gave a form of the wanted sort, with an even number of electrons, a learned potential proposed more. The lowest form of that sort was taken, which needn't be the lowest in the cell. Where hops were searched, it then settled, step by step, into any lower minimum that it reaches with its charge kept, either over less than 0.2 eV or, if that minimum is no hop away, by a way no higher than its lowest hop. The film wasn't annealed about it. Only the ion F⁻ was searched, between the film's atoms or in the place of an O that it pushes out. The first starts lay within about 3.5 Å of the chosen O, and were followed wherever they relaxed to. A formation energy has the Fermi level at the same method's conduction edge, counts F from ½F₂ at rest, and has Kumagai and Oba's correction for a charge's images. The edges are from a 2×2×2 mesh through Γ. Electrons that spread over more than a quarter of the atoms are the band's, and give no value. Atoms' charges and spins, lengths and harmonic wavenumbers are r²SCAN's, the last with all but the defect's own atoms held. A free energy adds the ideal gases, those atoms' modes and an O₂'s spin states, less the chosen O's three modes for each O of the film that those atoms include or replace, and no other change in the film's vibrations or edges. To see whether the glass itself had relaxed, each of r²SCAN's forms was undone and relaxed, which can miss a gain. A form one hop away wasn't, and may include one. It's the end of a hop that was recorded, and others may end lower. In, Ga and Zn count as bonded to O, F or N within 2.65, 2.35 and 2.5 Å, and to Cl within 0.35 more. Two anions are bonded within 2.1 Å, or 2.3 with Cl. A metal's count of O leaves out an added O₂. Its bond to O is broken or made if it passes that length by 0.15 Å on both sides. Coordinates are in Å from the middle of the defect's anions, or from the O that has most of a lone hole, as are a form's distances to the chosen site and to other forms. The film's change leaves out any atom that is added or taken out, with its bonds.", "film's_making": "The film is modelled by 8 cubic, periodic and stoichiometric cells of 168 atoms, with no surface and no hydrogen of their own. A learned potential cooled each from a melt, at 10 K/ps from 1,900 to 700 K, at no pressure. r²SCAN relaxed the cells to zero pressure, though a cube keeps a shear stress of about 1 GPa, and aged them: it put a vacancy (neutral, and +2) or a proton at each O, or a hydride beside each metal atom, relaxed, undid that and relaxed again, and kept any form that was over 0.04 eV lower with no O–O or metal–metal bond. A wider search can still find lower ones. A sputtered or ALD film isn't made so, and its structure may differ.", "known_errors": "At 30 sites of ten such defects in three compositions, r²SCAN's search was repeated with up to twice the starts and other random shakes. Of their 55 forms, 51 kept their energy within 0.05 eV. The other four differed by 0.3 to 0.5 eV (20 to 35% of r²SCAN's mean gap), two each way, so a search can miss a lower form. In cells four times as large, relaxed again in r²SCAN at the lower cutoff and with no new search, 55 formation energies moved by 0.13 eV, and 39 levels by 0.12 (root mean squares; both about 9% of that gap). Those of charged added O, of two holes and of two trapped electrons moved by up to 0.5. At the same structures, 16 r²SCAN levels differed in VASP by 0.04 eV, and 47 formation energies by 0.08 (root mean squares; 3 and 6% of that gap).", "lab_check": "No energy or level of this defect in an amorphous film was compared with a measurement, so those and their trends with composition are unchecked. In crystals, the enthalpies of making ZnF₂ and GaF₃ from their metals' oxides and F₂, with O₂ given off, were compared with measured ones, at 298 K and with r²SCAN's harmonic modes. HSE06's were 2.5% off (0.05 eV for each F; a root mean square), within our bar of 0.2 eV, r²SCAN's and DD-PBE0's 3%, and HISS's 6%. HSE06's gap of amorphous InGaZnO₄ is 21% under measured ones, and DD-PBE0's and HISS's are 8 to 9% over.", "cell": {"atoms": "In12 Ga36 Zn24 O96", "side_Å": 12.92, "film's_density_g/cm³": 5.48}, "site": "cell 4, site 145, an O that was chosen at random, apart from its cell's others", "cell's_gap_eV": {"r²SCAN": 1.77, "HSE06": 2.94, "DD-PBE0": 4.08, "HISS": 3.84, "HSE06, relaxed": 2.99}, "calculated_static_permittivity_in_the_correction": 11.3, "charges": [{"charge": "−1", "starting_structures": "45", "it_is": "a fluoride ion", "its_anions": [{"atom": "F", "its_metals_(and_how_many_O_each_has)": "Ga at 1.98 Å (4 O), In at 2.37 Å (5 O)", "Bader_charge_e": -0.82}], "from_the_chosen_site_Å": 2.57, "film's_change": {"furthest_move": "O by 0.47 Å"}, "atoms_within_3.5_Å_xyz": "F 0.00 0.00 0.00; Ga 0.23 0.21 1.95; In 0.70 0.45 -2.22; Zn -2.31 -0.84 0.52; O 0.99 1.86 1.49; O 1.47 -1.34 -1.68; O -1.63 0.17 2.10; O 0.77 -1.58 2.02; O -0.08 2.22 -1.55; Zn 1.91 -1.93 0.34; O -1.88 -1.64 -1.17; Ga 0.93 2.77 -0.11; Zn -0.25 -2.48 -1.67; O -2.95 0.82 -0.52; Ga -2.46 -0.10 -2.06; O 2.43 1.88 -1.12; O 3.30 -0.52 0.79", "its_own_atoms'_wavenumbers_cm⁻¹": [379, 241, 206], "formation_energy_eV": {"r²SCAN": -2.95, "HSE06": -2.94, "DD-PBE0": -3.47, "HISS": -3.54, "HSE06, relaxed": -2.97}, "of_which_the_images'_correction_in_r²SCAN_eV": 0.12, "to_add_for_a_free_energy_eV": {"against": "1 bar of F₂", "100 °C": 0.32, "250 °C": 0.44}}], "note_on_the_runs": "A run of rough relaxations has up to four, with the time of all and the steps of the longest.", "run_times": ["rough r²SCAN relaxations of a search, in our DFT code, 13 runs (168 to 169 atoms): 86 to 1,607 s each on 4 vCPUs (AMD EPYC, Intel Xeon).", "relaxations with a learned potential, and not DFT (169 atoms): 7 s on one shared H100.", "r²SCAN relaxation and single point, in our DFT code (169 atoms): 265 s on 8 vCPUs (Intel Xeon).", "single points in HSE06, DD-PBE0, HISS, with the search for lower states, in our DFT code (169 atoms): 43 s on one H100.", "HSE06 relaxation and single point, in our DFT code (169 atoms): 23 s on one H100.", "r²SCAN force constants by finite differences, in our DFT code, 2 runs (168 to 169 atoms): 256 to 395 s each on 8 vCPUs (AMD EPYC, Intel Xeon).", "the molecule F₂ in each method, with its modes, in our DFT code (2 atoms): 341 s on 8 vCPUs (Intel Xeon).", "rough r²SCAN relaxations of a search, in our DFT code (168 atoms): 7 s on one H200.", "r²SCAN relaxation and single point, in our DFT code (168 atoms): 17 s on one H200.", "single points in HSE06, DD-PBE0, HISS, with the search for lower states, in our DFT code (168 atoms): 49 s on one H200.", "HSE06 relaxation and single point, in our DFT code (168 atoms): 21 s on one H200.", "single points in r²SCAN, HSE06, DD-PBE0, HISS, with the search for lower states, in our DFT code (168 atoms): 129 s on one H200.", "single points in HSE06, with the search for lower states, in our DFT code (168 atoms): 38 s on one H200."]}